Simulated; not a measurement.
{"formula": "SnGe4Se5", "space_group": "C2/m", "property": "orbital make-up of the electronic states", "method": {"name": "r²SCAN, with Löwdin's projections of the states", "program": "our DFT code", "known_error": "In our tests on 61 crystals, our DFT code and VASP agreed within 0.05 eV on a centre and 1 point on a share nine times in ten, but another choice of orbitals often changes a share by 10 to 60% of itself, and typically moves a centre by 0.1 eV, or by 0.3 for an early metal's d and 0.7 for a metal's p."}, "notes": ["Our DFT code projects the states on free atoms' orbitals, made orthogonal by Löwdin's method, and our own script averages over energy, so counts and shares are approximate.", "A shell's centre is the mean energy of the middle 80% of its filled states, over all its element's atoms, and its marks are the means around their 10% and 90% points. Its count includes its share of the bonds, so a formally empty shell has one too.", "Energies are from the Fermi level, and states are counted down to −17 eV. A shell may have gaps between its marks, so its centre is a mean and needn't be a level. Weight in a distant band can pull a mark far out, and the centre too.", "Densities of states are of both spins, and are converged to about 5%, except beside narrow peaks and in dips. Those at the Fermi level are averaged over about 0.1 eV, so beside a steep edge they take in its tail.", "The rest of the states lies in shells that aren't named, such as most elements' outer s, or in no orbital, as between the atoms.", "These states are calculated without spin–orbit coupling, which would split Se 4p and Sn 5p."], "caution": "The crystal's structure or ground state is in some doubt; see the notes after the results.", "structure": {"cell": {"a": 13.42, "b": 4.027, "c": 9.9, "beta": 119.53}, "sites": [["Sn", "2a", 0, 0, 0], ["Ge", "4i", 0.1963, 0, 0.7964], ["Ge", "4i", 0.3955, 0, 0.5913], ["Se", "2c", 0, 0, 0.5], ["Se", "4i", 0.2036, 0, 0.3107], ["Se", "4i", 0.3919, 0, 0.1032]], "relaxed_in": "r²SCAN", "starting_structure": "a calculated one from the Alexandria database"}, "values": {"filled_shells": {"Sn 5s": {"electrons_per_atom": 1.9, "centre_eV": -6.52, "lower_mark_eV": -10.1, "upper_mark_eV": -1.3}, "Sn 5p": {"electrons_per_atom": 1.8, "centre_eV": null, "lower_mark_eV": null, "upper_mark_eV": -1.8}, "Ge 4s": {"electrons_per_atom": 1.9, "centre_eV": -7.72, "lower_mark_eV": -10.9, "upper_mark_eV": -1.7}, "Ge 4p": {"electrons_per_atom": 1.9, "centre_eV": null, "lower_mark_eV": null, "upper_mark_eV": -1.9}, "Se 4p": {"electrons_per_atom": 4.4, "centre_eV": -3.81, "lower_mark_eV": -7.7, "upper_mark_eV": -1.5}}, "states_at_the_fermi_level_per_eV_per_atom": 0.002, "mean_states_per_eV_per_atom_in_ranges_from_the_fermi_level": {"−1.5 to 0 eV": 0.26, "−0.3 to 0 eV": 0.006, "0 to 0.3 eV": 0.03, "0 to 1.5 eV": 0.45}, "shares_at_the_fermi_level_percent": {"Ge 4p": 46, "Se 4p": 14, "Sn 5p": 13, "Ge 4s": 6, "Sn 5s": 2, "the rest": 19}, "states_at_the_fermi_level_per_eV_per_atom_of_its_element": {"Sn 5s": 0.0, "Sn 5p": 0.003, "Ge 4s": 0.0, "Ge 4p": 0.002, "Se 4p": 0.001}}, "ground_state": {"method": "r²SCAN", "program": "our DFT code", "energy_above_hull_meV_per_atom": 99, "magnetic_order": "none"}, "repeats": [{"of": "the analysis of the shells", "report": ["Where the record gives no value, any figure that this repeat has for it isn't a value either.", "Our own script projected VASP's r²SCAN states of our DFT code's structure on free atoms' orbitals, made orthogonal by Löwdin's method, so counts and shares are approximate.", "Filled states per atom, of the shells that this analysis covers, with their centre, and in brackets their mean energies around the 10% and the 90% mark: Sn 5s, 1.8 electrons at −6.50 eV (−10.01 to −1.29); Sn 5p, 1.7 electrons at −5.14 eV (−13.90 to −1.79); Ge 4s, 1.9 electrons at −7.69 eV (−10.93 to −1.69); Ge 4p, 1.9 electrons at −4.86 eV (−12.94 to −1.89); Se 4p, 4.4 electrons at −3.83 eV (−7.79 to −1.54).", "Energies are from the Fermi level, and states are counted down to −17 eV. A shell may have gaps between its marks, and a little weight in a distant band can pull either one far out."]}, {"of": "the analysis of the Fermi level", "report": ["Where the record gives no value, any figure that this repeat has for it isn't a value either.", "Our own script projected VASP's r²SCAN states of our DFT code's structure on free atoms' orbitals, made orthogonal by Löwdin's method, so counts and shares are approximate.", "States at the Fermi level, per eV and per atom of each element: Sn 5s 0.001, Sn 5p 0.005, Ge 4s 0.001, Ge 4p 0.004 and Se 4p 0.001. So the states there are 2% Sn 5s, 14% Sn 5p, 6% Ge 4s, 46% Ge 4p, 13% Se 4p and 19% in other orbitals.", "All the states, of both spins, per eV and atom: 0.004 at the Fermi level. Below it they average 0.005 over 0.3 eV and 0.264 over 1.5 eV, and above it 0.030 and 0.447.", "Within 1.5 eV of the Fermi level, and averaged over about 0.1 eV, that density is highest (0.76) at +0.95 eV. It is lowest (0.002) at −0.05 eV."]}], "notes_on_the_results": {"notes": ["Part of Sn 5p lies far down, among the s bands, which pull its lower mark down to −14.0 eV, and can pull its centre too, which comes out at −5.18 eV, so neither is given as a value.", "Part of Ge 4p lies far down, among the s bands, which pull its lower mark down to −13.1 eV, and can pull its centre too, which comes out at −4.90 eV, so neither is given as a value.", "Within 1.5 eV of the Fermi level the density of states, per eV and atom and averaged over about 0.1 eV, is highest (0.76) at +0.95 eV. Within 1.5 eV of the Fermi level it is lowest (0.002) at −0.05 eV.", "The remaining notes are on the crystal's structure and ground state.", "The ground state's bands, in r²SCAN, touch or overlap only slightly, and that functional can close a real gap."]}, "run_times": {"this_property": ["Our DFT code, r²SCAN single point with density of states (10 atoms, 8×8×8 k-mesh, 18×18×18 k-mesh for the density of states): 2.2 min on 16 vCPUs (AMD EPYC)."]}}